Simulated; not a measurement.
{"formula": "BaIr2P2", "space_group": "C2/c", "property": "orbital make-up of the electronic states", "method": {"name": "r²SCAN, with Löwdin's projections of the states", "program": "our DFT code", "known_error": "In our tests on 61 crystals, our DFT code and VASP agreed within 0.05 eV on a centre and 1 point on a share nine times in ten, but another choice of orbitals often changes a share by 10 to 60% of itself, and typically moves a centre by 0.1 eV, or by 0.3 for an early metal's d and 0.7 for a metal's p."}, "notes": ["Our DFT code projects the states on free atoms' orbitals, made orthogonal by Löwdin's method, and our own script averages over energy, so counts and shares are approximate.", "A shell's centre is the mean energy of the middle 80% of its filled states, over all its element's atoms, and its marks are the means around their 10% and 90% points. Its count includes its share of the bonds, so a formally empty shell has one too.", "Energies are from the Fermi level, and states are counted down to −12 eV, or −17 for Ba 5p and P 3p. A shell may have gaps between its marks, so its centre is a mean and needn't be a level. Weight in a distant band can pull a mark far out, and the centre too.", "Densities of states are of both spins, and are converged to about 5%, except beside narrow peaks and in dips. Those at the Fermi level are averaged over about 0.1 eV, so beside a steep edge they take in its tail.", "The rest of the states lies in shells that aren't named, such as most elements' outer s, or in no orbital, as between the atoms. Most metals' empty p shells aren't projected on, so their neighbours' counts and shares take in part of that weight.", "The empty d shell of Ba is projected on for the shares, and not for the counts.", "The d shell of Ba is wide enough to take in part of the neighbours' states, so its weight at the Fermi level can be too high.", "These states are calculated without spin–orbit coupling, which would split Ba 5p and Ir 5d."], "values": {"filled_shells": {"Ba 5p": {"electrons_per_atom": 6.0, "centre_eV": -13.56, "lower_mark_eV": -14.2, "upper_mark_eV": -12.1}, "Ir 5d": {"electrons_per_atom": 8.0, "centre_eV": -3.61, "lower_mark_eV": -6.4, "upper_mark_eV": -1.4}, "P 3p": {"electrons_per_atom": 3.7, "centre_eV": -4.98, "lower_mark_eV": -7.8, "upper_mark_eV": -1.4}}, "states_at_the_fermi_level_per_eV_per_atom": 0.26, "mean_states_per_eV_per_atom_in_ranges_from_the_fermi_level": {"−1.5 to 0 eV": 0.43, "−0.3 to 0 eV": 0.33, "0 to 0.3 eV": 0.28, "0 to 1.5 eV": 0.4}, "shares_at_the_fermi_level_percent": {"Ir 5d": 44, "P 3p": 23, "Ba 5d": 17, "the rest": 16}, "states_at_the_fermi_level_per_eV_per_atom_of_its_element": {"Ba 5d": 0.22, "Ir 5d": 0.29, "P 3p": 0.15}}, "structure": {"cell": {"a": 10.549, "b": 6.792, "c": 7.548, "beta": 132.32}, "sites": [["Ba", "4e", 0, 0.1119, 0.25], ["Ir", "8f", 0.1166, 0.3946, 0.7124], ["P", "8f", 0.1833, 0.3563, 0.0819]], "relaxed_in": "r²SCAN", "starting_structure": "a calculated one from the Alexandria database"}, "ground_state": {"method": "r²SCAN", "program": "our DFT code", "energy_above_hull_meV_per_atom": 0, "magnetic_order": "none"}, "notes_on_the_results": {"notes": ["Within 1.5 eV of the Fermi level the density of states, per eV and atom and averaged over about 0.1 eV, is highest (0.59) at +1.20 eV. Within 1.5 eV of the Fermi level it is lowest (0.26) at +0.05 eV."]}, "run_times": {"this_property": ["Our DFT code, r²SCAN single point with density of states, 2 runs (10 atoms, 7×7×7 k-mesh, 13×13×13 k-mesh for the density of states): 43 to 49 s each on 16 vCPUs (AMD EPYC).", "Of these, the runs added for the analysis of the shells (methods run: r²SCAN) used 11 vCPU-minutes.", "Of these, the runs added for the analysis of the Fermi level (methods run: r²SCAN) used 13 vCPU-minutes.", "A calculation may also rest on runs that weren't added for it."]}}